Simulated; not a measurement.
{"formula": "ScMn2Pd8", "space_group": "C2/m", "property": "Bader charges", "method": {"name": "r²SCAN, with Bader's analysis of the density", "program": "our DFT code", "known_error": "In our tests on over 100 crystals, our DFT code's and VASP's mean charges of an element differed by 0.01 e in the median, and by about 0.3 e at most, in perchlorates, where our DFT code's match a calculation with all the electrons."}, "notes": ["Sites are numbered by element in the order of the structure's list, and are given only where an element's atoms differ by 0.05 e or more.", "A Bader charge is not an oxidation state: in a salt it's usually smaller, and in an alloy it also counts how the atoms share the space.", "Our own script averages the atoms' charges, and gives any maximum of the density on a bond between two like atoms of a non-metal or metalloid to those atoms.", "Electrons between the atoms, as in an electride, count as an atom's unless the density has a maximum there.", "The remaining notes are on the crystal's structure and ground state.", "r²SCAN can give a metal moments that are too large, or that the real one lacks, and can choose the wrong order."], "structure": {"cell": {"a": 14.031, "b": 4.001, "c": 6.211, "beta": 106.11}, "sites": [["Sc", "2a", 0, 0, 0], ["Mn", "4i", 0.2749, 0, 0.3526], ["Pd", "4i", 0.0967, 0, 0.4616], ["Pd", "4i", 0.1816, 0, 0.9173], ["Pd", "4i", 0.3588, 0, 0.8077], ["Pd", "4i", 0.4561, 0, 0.2741]], "relaxed_in": "r²SCAN", "starting_structure": "a calculated one from the Alexandria database"}, "values": {"mean_charges_e": {"Sc": 1.67, "Mn": 0.89, "Pd": -0.43}, "charges_of_unlike_sites_e": {"Pd1": -0.43, "Pd2": -0.41, "Pd3": -0.5, "Pd4": -0.39}, "mean_basin_volumes_Å3": {"Sc": 9.8, "Mn": 11.2, "Pd": 16.9}}, "ground_state": {"method": "r²SCAN", "program": "our DFT code", "energy_above_hull_meV_per_atom": 30, "magnetic_order": "antiferromagnetic"}, "run_times": {"this_property": ["Our DFT code, r²SCAN single point with Bader charges (11 atoms, 576 k-points, spin-polarised): 1.8 min on 16 vCPUs (AMD EPYC)."]}}